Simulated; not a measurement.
{"formula": "BaV2O5(SeO3)", "space_group": "Pnma", "property": "relaxed structure and ground state", "method": {"name": "PBE", "program": "VASP 6.6.1", "in_general": "The crystal is relaxed with density functional theory in VASP, a plane-wave PAW code, using PBE, a GGA functional, with spin. DFT starts from a learned potential's guess (PET-MAD or PET-OMat) where that lies near the starting structure, and from the starting structure too where the guess goes far. A few collinear magnetic orders are tried wherever a moment survives, and the relaxation keeps the starting symmetry unless such an order lowers it. All this is at 0 K, for perfectly ordered crystals, without zero-point energy, spin–orbit coupling, a Hubbard U or long-range dispersion forces. VASP gives the energies, forces and stresses, and our own optimiser moves the atoms and the cell, with the stress corrected for the finite cutoff."}, "values": {"volume_Å3_per_atom": 14.93, "density_g_per_cm3": 4.14, "formation_energy_eV_per_atom": -2.149, "band_gap_eV": 1.85, "least_direct_gap_eV": 1.87, "magnetic_order": "none"}, "structure": {"cell": {"a": 14.264, "b": 5.421, "c": 9.264}, "sites": [["Ba", "4c", 0.0786, 0.25, 0.209], ["V", "4c", 0.2877, 0.25, 0.4506], ["V", "4c", 0.3359, 0.25, 0.0392], ["Se", "4c", 0.1052, 0.25, 0.7907], ["O", "4c", 0.2736, 0.25, 0.193], ["O", "4c", 0.3048, 0.25, 0.6209], ["O", "4c", 0.4475, 0.25, 0.0833], ["O", "4c", 0.4891, 0.25, 0.7353], ["O", "8d", 0.1119, 0.0019, 0.9151], ["O", "8d", 0.1951, 0.0134, 0.4318]], "relaxed_in": "PBE", "starting_structure": "a measured one from the Crystallography Open Database", "before_relaxation": {"space_group": "Pnma", "cell": {"a": 13.929, "b": 5.379, "c": 8.985}, "sites": [["Ba", "4c", 0.0768, 0.25, 0.1924], ["V", "4c", 0.2851, 0.25, 0.4332], ["V", "4c", 0.3419, 0.25, 0.0232], ["Se", "4c", 0.1009, 0.25, 0.779], ["O", "4c", 0.2772, 0.25, 0.18], ["O", "4c", 0.3011, 0.25, 0.6082], ["O", "4c", 0.4542, 0.25, 0.073], ["O", "4c", 0.4826, 0.25, 0.74], ["O", "8d", 0.1099, 0.0047, 0.9034], ["O", "8d", 0.1913, 0.0127, 0.4135]]}}, "measured": ["Measured at an unlisted temperature: a = 13.929 Å, b = 5.379 Å and c = 8.985 Å (Yeon et al., Inorganic Chemistry, 2011; COD 4327889). The relaxed volume is 6.4% larger. In the measured cell, the relaxed fractional coordinates put every atom within 0.18 Å of its measured place."], "notes_on_the_results": {"notes": ["Relaxed BaV₂O₅(SeO₃): space group Pnma, 48 atoms in the primitive cell, 14.93 Å³ per atom, 4.14 g/cm³", "Neighbours: Ba has 12 O at 2.68 to 3.28 Å. V1 has 6 O (1 at 1.60, 4 at 1.85 to 2.01 and 1 at 2.39 Å) [VO₆ octahedron, uneven bonds, angles 81 to 102°]. V2 has 4 O (1 at 1.64, 1 at 1.68 and 2 at 1.80 Å) [VO₄ tetrahedron, angles 105 to 112°]. Se has 3 O (1 at 1.67 and 2 at 1.77 Å) [SeO₃ trigonal pyramid]. O1 has 2 V at 1.68 and 2.39 Å (143° apart) and 1 Ba at 2.78 Å. O2 has 1 V at 1.60 Å and 2 Ba at 3.28 Å. O3 has 1 V at 1.64 Å and 1 Ba at 2.68 Å. O4 has 1 Se at 1.67 Å and 2 Ba at 2.89 Å. O5 has 1 Se at 1.77 Å, 1 V at 2.01 Å (Se–O–V 131°) and 2 Ba at 3.07 and 3.25 Å. O6 has 2 V at 1.80 and 1.85 Å (132° apart) and 1 Ba at 2.94 Å. The shortest V–V distance is 3.34 Å and Ba–V 3.73 Å.", "DFT ends in this structure both from the starting structure and from a learned potential's guess.", "Formation energy: −2.149 eV per atom, from bcc Ba (space group Im-3m), bcc V (space group Im-3m), trigonal Se (space group P3_121) and O₂ molecules.", "Magnetism: no moments survive from a start with parallel spins.", "Band gap (PBE): 1.85 eV, indirect, from the zone-boundary point k = (0, 0.5, 0.5) to Γ. The least direct gap is 1.87 eV, at Γ. Here k is in the reciprocal axes of the conventional cell."]}, "run_times": {"this_calculation": ["The learned potential PET-OMat, first guess at the structure, which DFT may not use (48 atoms): 17 s on 4 vCPUs (AMD EPYC).", "VASP, PBE single point, 3 runs (48 atoms): from 5.8 min to 9.9 min (both of those: 8 k-points, spin-polarised, light settings) on 32 vCPUs (AMD EPYC), summing to 23 min.", "The learned potential PET-OMat, finite-difference Hessian to precondition DFT's relaxation, 2 runs (48 atoms): 12 s each on 4 vCPUs (Intel Xeon).", "VASP, PBE relaxation, 2 runs (48 atoms): 12 min (8 k-points, 5 steps) and 16 min (6 k-points, 6 steps) on 32 vCPUs.", "VASP, PBE single point with band energies (48 atoms, 16 k-points, bands at 57 k-points): 32 min on 32 vCPUs (AMD EPYC).", "Together these used 44 vCPU-hours."]}}